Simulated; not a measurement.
{"property": "migration barrier, by several methods", "host": "SiC", "host_structure": "3C", "defect": "interstitial O", "charge": 0, "unpaired_electrons": 0, "definition": "The highest point of the lowest path that was found on which the guest can travel without end in at least one direction, counted from the defect's lowest form (a form is a relaxed local minimum), at a fixed charge and spin. As for diffusion in equilibrium, the path needn't pass through that form, though a guest that starts there has to get out of it first. The guest may take a host atom's site while that atom stays beside it (within 3.3 Å for the lowest form, unless the path has a lower one, and about 4.7 Å on the way, or 0.3 Å more in the larger cell). It leaves out the energy to form the defect, and any trapping at others. That path is r²SCAN's, for travel in all three dimensions. A rough first look in r²SCAN tried the charges +2, 0 and −2. This one was taken as the lowest of those over part of the gap. It needn't be the stable one at a given Fermi level.", "in_every_method": "The structures are r²SCAN's, in fixed supercells on the host's r²SCAN lattice, and the other methods' values are at those. A method shares the doubts of those that it builds on. There is no zero-point, thermal or spin–orbit term, and the two functionals have no added dispersion term. The values are for supercells with no spin polarisation, and a state with opposite moments on two parts of the defect can be lower.", "check_against_measurements": "Only the two functionals were set against measurements of anything like this defect. The search can miss a lower form or path, which no later method would mend, and a measured barrier can include trapping or be along a harder direction.", "methods": [{"method": "r²SCAN", "program": "dft", "how": "Plane-wave PAW DFT, on the host's r²SCAN lattice, with the supercell fixed and all atoms free. Forms were relaxed from many starts and joined by climbing-image elastic bands, in r²SCAN at 420 eV, in 128 sites with one mean-value k-point. The search then went on from its low forms and hops in 250 sites with one mean-value k-point. In all it took 61 relaxations and 50 bands in r²SCAN. r²SCAN's barrier is from single points on the deciding structures, at 520 eV with 2×2×2 k-points. Those runs were made earlier, and aren't among the times below.", "known_error": "It missed 10 loosely measured barriers of interstitials, most in nitrides, by 0.43 eV on average (at worst 1.15 too low).", "doubts": ["Some of these results are doubtful; see the notes after them."], "barrier_eV": 2.85, "notes_on_the_results": {"doubts": ["r²SCAN's barrier changed by +0.33 eV from the smaller supercell to the larger, so it may not be converged in the cell's size."]}}, {"method": "HSE06", "program": "dft", "how": "r²SCAN's value, plus the change from r²SCAN to HSE06 in self-consistent single points, in 128 sites at 520 eV with one mean-value k-point.", "known_error": "With its own structures it did about as well as r²SCAN on those.", "doubts": ["Some of these results are doubtful; see the notes after them."], "barrier_eV": 3.13, "notes_on_the_results": {"doubts": ["r²SCAN's value in the smaller cell, where this and the later corrections are taken, differs from the larger cell's by 0.26 eV."]}}, {"method": "RPA+ on r²SCAN's orbitals", "program": "dft", "how": "r²SCAN's value, plus the change from r²SCAN to exact exchange with random-phase correlation and a local short-range correction, evaluated once on r²SCAN's orbitals. That is for the whole cell of 128 sites at 500 eV, without the cores' correlation, at the one k-point (½, ½, 0).", "known_error": "It wasn't checked on this sort of defect, and was no nearer than r²SCAN to other guests' measured barriers. Another k-point moved its change by up to 0.24 eV in a test with a small gap, and by 0.03 or less in four others.", "barrier_eV": 2.89, "each_run_with_its_scf": ["39.0 minutes on 32 vCPUs, with 24 GiB", "46.8 minutes on 32 vCPUs, with 24 GiB"]}, {"method": "RPA+ on HSE06's orbitals", "program": "dft", "how": "HSE06's value, plus the change from HSE06 to exact exchange with random-phase correlation and a local short-range correction, evaluated once on HSE06's orbitals. That is for the whole cell of 128 sites at 500 eV, without the cores' correlation, at the one k-point (½, ½, 0).", "known_error": "It wasn't checked on this sort of defect, and was no nearer than r²SCAN to other guests' measured barriers. Other k-points moved its change by up to 0.05 eV in five hops in Si and Ge.", "barrier_eV": 2.92, "each_run_with_its_scf": ["38.2 minutes on 32 vCPUs, with 38 GiB", "67.2 minutes on 32 vCPUs, with 38 GiB"]}, {"method": "CCSD(T) embedded in RPA+", "program": "dft", "how": "The value in RPA+ on HSE06's orbitals, plus the change when coupled cluster with singles, doubles and perturbative triples replaces it for 54 electrons on and around 1 O, 14 Si and 6 C, in the same cell and at the same k-point. It keeps about 8 to 11 virtual natural orbitals for each occupied one, with an MP2 correction for more. The rest of the crystal stays in RPA+.", "known_error": "It wasn't checked on this sort of defect, and was no nearer than r²SCAN to other guests' measured barriers. A larger region or more virtual orbitals moved it by up to 0.03 eV in five simple closed-shell hops.", "barrier_eV": 2.9, "each_run_with_its_scf_and_rpa": ["134.2 minutes on 32 vCPUs, with 40 GiB", "123.9 minutes on 32 vCPUs, with 40 GiB"]}], "warnings_in_those_runs": {"correlation_precision": "With these settings, the correlated method runs partly below double precision."}, "structures": {"about": "r²SCAN's places in the smaller cell, in Å, of the atoms near the change, at the minimum and then at the saddle, where like atoms are paired by nearness. The saddle needn't lie beside the minimum, so the arrows needn't show a single hop, and an atom's periodic image may be nearer to the guest than the place that is shown. A star marks CCSD(T)'s region.", "unit_cell_ang": [[4.356, 0.0, 0.0], [0.0, 4.356, 0.0], [0.0, 0.0, 4.356]], "supercell_ang": [[0.0, 8.713, 8.713], [8.713, 0.0, 8.713], [8.713, 8.713, 0.0]], "atoms": ["O* 0.00 0.00 0.00 → 0.40 -0.43 -0.20", "Si* 0.68 -0.67 1.25 → 0.41 -0.41 1.36", "C* -0.95 0.96 -0.33 → -0.90 0.90 -0.20", "C* 1.55 0.65 2.18 → 1.53 0.71 2.19", "C* -0.65 -1.55 2.18 → -0.70 -1.52 2.19", "C* 1.65 -1.64 -0.01 → 1.72 -1.72 -0.20", "Si* -1.88 -0.35 -1.26 → -1.80 -0.37 -1.19", "Si* 0.36 1.88 -1.26 → 0.38 1.81 -1.19", "Si* 0.43 -2.58 -1.12 → 0.45 -2.62 -1.19", "Si* 2.58 -0.43 -1.12 → 2.63 -0.44 -1.19", "C* -0.68 -1.47 -2.23 → -0.68 -1.50 -2.25", "C* 1.48 0.69 -2.23 → 1.50 0.68 -2.25", "Si* -1.83 1.84 1.02 → -1.81 1.82 1.06", "Si* 2.64 -0.43 3.24 → 2.62 -0.42 3.24", "Si* 0.43 -2.63 3.24 → 0.43 -2.61 3.24", "Si* 2.68 -2.68 1.05 → 2.64 -2.63 1.06", "Si* 0.41 1.75 3.21 → 0.40 1.80 3.24", "Si* -1.75 -0.41 3.21 → -1.79 -0.39 3.24", "Si* 2.58 1.75 1.02 → 2.59 1.76 1.01", "Si* -1.75 -2.57 1.02 → -1.76 -2.58 1.01", "Si* 0.40 -0.40 -3.33 → 0.41 -0.41 -3.34", "C -2.84 -1.47 -0.07 → -2.84 -1.48 -0.06", "C 1.48 2.84 -0.07 → 1.49 2.85 -0.06", "C 3.71 -1.52 2.14 → 3.69 -1.50 2.13", "C 1.53 -3.71 2.14 → 1.51 -3.69 2.14", "C 1.52 -1.51 4.31 → 1.51 -1.50 4.31"]}, "run_times": ["r²SCAN single point, in the DFT code, 2 runs (129 atoms): 12 to 14 s each on 16 vCPUs (AMD EPYC).", "HSE06 single point, in the DFT code, 2 runs (129 atoms): 52 to 70 s each on 16 vCPUs (AMD EPYC).", "RPA+ single point, in the DFT code, 4 runs (129 atoms): 2,291 to 4,037 s each on 32 vCPUs (Intel Xeon).", "CCSD(T) within RPA+ single point, in the DFT code, 2 runs (129 atoms): 7,435 to 8,055 s each on 32 vCPUs (Intel Xeon)."]}